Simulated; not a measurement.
{"formula": "CeAg2S3", "space_group": "Cmmm", "property": "band gap", "method": {"name": "HSE06, without phonons or spin–orbit coupling, but for the values that name the coupling", "program": "dft", "known_error": "In our three tests on gaps that end in an empty f level, HSE06 without spin–orbit coupling lay 0 to 1.1 eV above the measured optical gap."}, "notes": ["The change that spin–orbit coupling makes to the gap is from HSE06 made self-consistent with it.", "Coordinates of k are in the reciprocal axes of the conventional cell.", "The remaining notes are on the crystal's structure and ground state.", "r²SCAN leaves the 4f electron of trivalent Ce at the Fermi level, which can make an insulator a metal. A partly filled 4f shell has several states in r²SCAN, and a calculation can end in one that is up to 0.1 eV per atom above the lowest."], "structure": {"cell": {"a": 5.507, "b": 11.962, "c": 4.19}, "sites": [["Ag", "4i", 0, 0.1357, 0], ["Ce", "2c", 0.5, 0, 0.5], ["S", "2d", 0, 0, 0.5], ["S", "4i", 0, 0.3514, 0]], "relaxed_in": "r²SCAN", "starting_structure": "a calculated one, made by putting other elements into a structure from the Materials Project or the Crystallography Open Database and relaxing it with the learned potential PET-OMat"}, "values": {"band_gap_eV": 0.69, "gap_type": "direct", "valence_top_at": "zone-boundary point k = (0.5, 0.5, 0.5)", "conduction_bottom_at": "zone-boundary point k = (0.5, 0.5, 0.5)", "least_direct_gap_eV": 0.69, "band_gap_with_spin_orbit_eV": 0.59, "least_direct_gap_with_spin_orbit_eV": 0.59}, "ground_state": {"method": "r²SCAN", "program": "dft", "energy_above_hull_meV_per_atom": 25, "band_gap_eV": 0.08, "magnetic_order": "none"}, "run_times": {"this_property": ["HSE06 single point with band energies, 2 runs (6 atoms, 175 k-points, bands at 7 k-points): 99 s to 2.4 min each on 16 vCPUs (Intel Xeon).", "HSE06 single point (6 atoms, 175 k-points): 54 s on 16 vCPUs (Intel Xeon).", "r²SCAN+SOC single point with band energies (6 atoms, 90 k-points, with a search for the band edges over many further k-points): 14 s on 16 vCPUs (Intel Xeon).", "HSE06+SOC single point with band energies, 2 runs (6 atoms, 175 k-points): 8.5 min (bands at 2 k-points) and 11 min (bands at 7 k-points) on 16 vCPUs (Intel Xeon).", "Together these used 6.5 vCPU-hours."]}}